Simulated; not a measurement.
{"formula": "Cs2SnF4", "space_group": "Cmcm", "property": "elastic stiffness", "method": {"name": "r²SCAN, from the stresses under strains of about 1% with the atoms relaxed, at 0 K", "program": "dft", "known_error": "In our tests of r²SCAN on semiconductors and insulators without moments, the bulk modulus was typically 6% from the measured one (167 crystals), and the shear modulus 4%, mostly too high (57)."}, "notes": ["The constants are the independent ones, in Voigt's notation, with x along a and y in the plane of a and b.", "The first three moduli are a polycrystal's, as Hill's means of Reuss's and Voigt's bounds, and they give the sound speeds and the Debye temperature. The hydrostatic bulk modulus is a single crystal's, in the limit of zero pressure. The minimum conductivity is Cahill's estimate of what vibrations alone would carry in the same solid fully disordered, at high temperature, and isn't the crystal's.", "An elastically stable crystal can still have unstable vibrations.", "The values leave out spin–orbit coupling.", "The remaining notes are on the crystal's structure and ground state.", "The gap of a halide in r²SCAN is typically 25 to 35% too narrow, by our tests."], "values": {"bulk_modulus_GPa": 11.7, "shear_modulus_GPa": 7.7, "young_modulus_GPa": 19.0, "poisson_ratio": 0.23, "elastically_stable": true, "elastic_constants_GPa": {"C11": 18.7, "C12": 10.8, "C13": 3.4, "C22": 26.5, "C23": 4.8, "C33": 23.8, "C44": 7.6, "C55": 5.3, "C66": 10.9}, "density_g_per_cm3": 4.2, "hydrostatic_bulk_modulus_GPa": 11.4, "bulk_modulus_bounds_GPa": [11.4, 11.9], "shear_modulus_bounds_GPa": [7.4, 8.1], "universal_anisotropy_index": 0.52, "bulk_over_shear_modulus": 1.51, "young_moduli_along_x_y_z_GPa": [14.2, 19.9, 22.8], "linear_compressibilities_along_x_y_z_per_TPa": [38.1, 16.2, 33.3], "longitudinal_sound_speed_km_per_s": 2.29, "transverse_sound_speed_km_per_s": 1.36, "mean_sound_speed_km_per_s": 1.5, "debye_temperature_K": 151, "minimum_lattice_thermal_conductivity_W_per_m_K": 0.32}, "structure": {"cell": {"a": 9.539, "b": 12.506, "c": 6.102}, "sites": [["Cs", "8g", 0.2314, 0.1498, 0.25], ["Sn", "4c", 0, 0.4181, 0.25], ["F", "8f", 0, 0.2974, 0.0238], ["F", "8g", 0.2264, 0.3907, 0.25]], "relaxed_in": "r²SCAN", "starting_structure": "a calculated one from the Alexandria database"}, "ground_state": {"method": "r²SCAN", "program": "dft", "energy_above_hull_meV_per_atom": 12, "magnetic_order": "none"}, "run_times": {"this_property": ["r²SCAN relaxation in a fixed cell for the elastic constants, 7 runs (14 atoms, 54 k-points): from 6 s (3 steps) to 26 s (5 steps) on 16 vCPUs, summing to 85 s."]}}